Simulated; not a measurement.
{"formula": "Zr2V4Zn3C3", "space_group": "C2/c", "property": "electric field gradients and quadrupole couplings", "method": {"name": "r²SCAN", "program": "dft", "known_error": "In our tests on 74 crystals, none a known magnet or with a U, 83 quadrupole couplings lay typically 10% from the measured ones, but small ones can be far off, and in four salts with nearly degenerate d orbitals Fe's Mössbauer splittings were mostly 1.6 to 3 times too large."}, "notes": ["The gradients are for atoms at rest. Vzz is the tensor's principal value of largest size. A coupling is the size of eQVzz/h, for the isotope's tabulated quadrupole moment Q (Stone, IAEA, INDC(NDS)-0833, 2021). A site's number counts its element's sites in the structure's order.", "The gradients are those of the magnetic state, whose order, uneven filling of the orbitals or slight distortion can give a site a gradient or an asymmetry that the structure's symmetry forbids. Where it makes a site's atoms differ, the largest is given. An NQR line leaves out the hyperfine field of that order, which would split it."], "caution": "The crystal's structure or ground state is in some doubt; see the notes after the results.", "values": {"sites": {"Zr": {"Vzz_1e21_V_per_m2": 4.72, "asymmetry": 0.42, "isotope": "91Zr", "quadrupole_coupling_size_MHz": 20.1, "highest_NQR_line_MHz": 5.83}, "V1": {"Vzz_1e21_V_per_m2": 2.26, "asymmetry": 0.54, "Vzz_axis": "at 51° to its shortest bond (to C)", "isotope": "51V", "quadrupole_coupling_size_MHz": 2.84, "highest_NQR_line_MHz": 0.589}, "V2": {"Vzz_1e21_V_per_m2": 2.42, "asymmetry": 0.46, "Vzz_axis": "at 48° to its shortest bond (to C)", "isotope": "51V", "quadrupole_coupling_size_MHz": 3.04, "highest_NQR_line_MHz": 0.637}, "Zn1": {"Vzz_1e21_V_per_m2": -4.55, "asymmetry": 0.29, "isotope": "67Zn", "quadrupole_coupling_size_MHz": 13.4, "highest_NQR_line_MHz": 3.96}, "Zn2": {"Vzz_1e21_V_per_m2": -4.81, "asymmetry": 0.32, "isotope": "67Zn", "quadrupole_coupling_size_MHz": 14.2, "highest_NQR_line_MHz": 4.17}, "C1": {"Vzz_1e21_V_per_m2": 1.11, "asymmetry": 0.12}, "C2": {"Vzz_1e21_V_per_m2": -0.62, "asymmetry": 0.42}}}, "structure": {"cell": {"a": 9.068, "b": 5.227, "c": 13.434, "beta": 103.17}, "sites": [["Zr", "8f", 0.0413, 0.0801, 0.8859], ["V", "8f", 0.1093, 0.4065, 0.0766], ["V", "8f", 0.229, 0.4215, 0.4234], ["Zn", "4e", 0, 0.4282, 0.25], ["Zn", "8f", 0.2452, 0.1602, 0.2519], ["C", "4c", 0.25, 0.25, 0], ["C", "8f", 0.086, 0.2583, 0.4999]], "relaxed_in": "r²SCAN", "starting_structure": "a calculated one from the Open Quantum Materials Database"}, "ground_state": {"method": "r²SCAN", "program": "dft", "energy_above_hull_meV_per_atom": 0, "magnetic_order": "ferromagnetic", "kind_of_order_is_decided_in_this_method": false}, "notes_on_the_results": {"notes": ["By Löwdin's projections, V1's d orbitals hold 3.94 electrons, and dxy + dx²−y² − (dxz + dyz)/2 − dz² is +0.06, with z along the axis of Vzz; V2's d orbitals hold 3.94 electrons, and dxy + dx²−y² − (dxz + dyz)/2 − dz² is +0.07, with z along the axis of Vzz. These counts move charge from anions to cations, so they compare only between sites with like neighbours, and to about 0.03 electron. A positive imbalance makes Vzz more positive, but uneven p orbitals, which aren't counted, often outweigh it.", "At Zr, Zn1, Zn2, C1 and C2, a coarser mesh of k-points may change the gradient by up to a quarter, or by 0.04 × 10²¹ V/m² where it is small.", "The remaining notes are on the crystal's structure and ground state.", "The magnetic order is undecided, since a rougher run with opposed spins, which are slight within the atomic spheres, ended near or below parallel spins and wasn't followed up. DFT often gives a metal weak moments that the real one lacks, so this one's may not be real."]}, "run_times": {"this_property": ["r²SCAN single point with electric field gradients, 2 runs (24 atoms, spin-polarised): 3.5 min (300 k-points) and 6.6 min (576 k-points) on 16 vCPUs (Intel Xeon).", "r²SCAN single point (24 atoms, 300 k-points, spin-polarised): 5.2 min on 16 vCPUs (Intel Xeon).", "Together these used 4.1 vCPU-hours."]}}